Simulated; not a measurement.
{"material": "amorphous Ga₅₂In₃₅W₁₃ oxide", "family": "amorphous oxide semiconductors", "design": {"base": "Ga", "second": "In", "second_percent": 35, "third": "W", "third_percent": 13, "fourth": null, "fourth_percent": 0}, "nominal_atomic_percent": {"Ga": 19.29, "In": 12.99, "O": 62.89, "W": 4.82}, "method": "One cell of this glass, which learned potentials quenched from the melt and DFT then relaxed. One cell's values scatter about the glass's. Springs kept the hot anions from pairing. So fast a quench leaves more disorder than a real glass has, and the composition may really crystallise or unmix. VASP then calculated the cells in r²SCAN+rVV10 at one k-point, without spin. A cell counts as relaxed if no force is over 0.15 eV/Å. A learned potential proposes how the ions follow a strain or a field, and directions in which it slides are pinned. That can leave one cell's modulus a fifth too high. The moduli are Voigt's averages, an upper bound. Neighbours are counted within 1.32 times the cation's usual distance to its three nearest anions, and their means are over the cations. The mean bond length averages each kind of bond's median. The formation energy is from the elements' crystals and molecules, whose runs had their own cutoff and k-meshes, with no correction. The electrons' responses are plain r²SCAN's. The spectrum is of independent electrons on a finer mesh, with the empty bands raised by HSE06's shift. Tauc's line is fitted where α is 30,000 to 200,000 per cm, and no gap is given where it ends well below the cells' lowest transitions. The index is at 633 nm, from ε∞ in a finite field, with that spectrum's dispersion.", "check_against_measurements": {"summary": "Against measurements on dense films and bulk glasses of oxides and oxynitrides, this method's mean error, and its root-mean-square error in a change, were: density 1% low and 5% (45 cases); Young's modulus 18% low and 21% (29 cases); index 1% high and 3% (34 cases); dielectric constant κ 3% low and 37% (76 cases); Tauc gap 13% low and 23% (31 cases, and 1 with no value). Over amorphous materials of all sorts, they were 1% high and 2% for 50 bond lengths, and 1% high and 13% for 53 coordination numbers. No formation energy or thermal conductivity was compared.", "properties": {"density": {"bar": "met", "least_change_taken_as_resolved": "12%"}, "Young's modulus": {"bar": "missed, with an error in a change of 21% (23% among films), against a bar of 11% and 64% for predicting no change", "least_change_taken_as_resolved": "26%"}, "refractive index": {"bar": "missed, with an error in a change of 4.1% among films, against a bar of 3.5% and 19% for predicting no change", "least_change_taken_as_resolved": "7%"}, "dielectric constant κ": {"bar": "missed, with an error in a change of 37% (45% among films), against a bar of 15% and 90% for predicting no change", "least_change_taken_as_resolved": "57%"}, "mean bond length": {"bar": "missed, with an error in a change of 2.7% among films, against a bar of 2% and 22% for predicting no change", "least_change_taken_as_resolved": "4%"}, "mean coordination number": {"bar": "missed, with an error in a change of 13% (15% among films), against a bar of 10% and 69% for predicting no change", "least_change_taken_as_resolved": "17%"}}}, "atoms_in_the_cell": {"Ga": 19, "In": 13, "O": 63, "W": 5}, "density_g_per_cm3": 6.141, "youngs_modulus_gpa": 101.571, "mean_coordination": 5.135, "mean_bond_length_angstrom": 1.99, "formation_energy_ev_per_atom": -1.994, "static_dielectric_constant": 13.267, "refractive_index": 1.988, "tauc_gap_ev": 3.616, "bulk_modulus_gpa": 93.64, "shear_modulus_gpa": 38.497, "electronic_dielectric_constant": 3.793, "hse06_gap_between_levels_at_gamma_ev": 3.478, "failures": [], "structure_from_the_learned_potential": {"cubic_cell_side_angstrom": 10.896, "positions_angstrom": {"Ga": [[0.555, 8.87, 1.762], [4.12, 1.775, 6.287], [8.967, 9.778, 5.686], [4.47, 9.138, 1.17], [3.451, 1.835, 9.357], [1.738, 0.276, 0.477], [0.647, 0.315, 8.496], [5.631, 3.597, 3.859], [6.865, 6.633, 4.845], [4.475, 7.376, 6.732], [8.909, 4.364, 5.953], [6.862, 8.921, 10.253], [9.141, 6.702, 0.644], [3.637, 7.736, 3.53], [3.446, 2.794, 1.498], [2.497, 4.451, 7.535], [5.887, 10.66, 7.969], [8.696, 10.186, 8.487], [4.998, 9.991, 4.647]], "In": [[7.472, 1.48, 5.52], [3.529, 9.209, 9.186], [7.638, 9.346, 2.459], [2.402, 0.268, 3.631], [9.244, 1.459, 0.204], [6.501, 1.24, 2.106], [9.051, 3.908, 2.87], [5.598, 4.287, 7.07], [10.116, 4.43, 8.817], [8.03, 6.951, 7.719], [6.324, 6.29, 1.835], [9.58, 7.302, 4.043], [10.168, 0.53, 3.128]], "O": [[3.906, 5.584, 7.237], [3.836, 2.943, 10.677], [5.127, 8.466, 10.386], [1.691, 1.207, 9.771], [5.803, 5.397, 3.744], [4.593, 7.444, 1.974], [2.47, 1.267, 1.819], [7.289, 7.522, 3.291], [8.484, 5.522, 4.494], [8.319, 8.441, 9.06], [8.238, 7.919, 5.819], [1.516, 3.796, 6.08], [10.314, 5.993, 10.304], [9.986, 7.715, 1.984], [4.907, 8.085, 4.981], [2.949, 9.782, 0.312], [8.285, 5.225, 1.418], [7.681, 5.522, 9.445], [4.856, 2.44, 2.632], [7.174, 2.41, 0.474], [0.079, 10.577, 0.931], [9.455, 0.84, 5.193], [7.357, 3.472, 6.279], [10.063, 2.351, 1.94], [7.301, 2.695, 3.599], [6.261, 6.312, 6.628], [0.141, 5.436, 3.186], [4.67, 3.3, 5.405], [7.75, 10.516, 6.919], [9.439, 5.556, 7.22], [5.985, 10.188, 1.395], [0.837, 8.096, 10.847], [0.968, 1.681, 4.277], [9.87, 0.445, 9.277], [2.839, 7.152, 9.342], [10.297, 9.618, 7.069], [2.635, 8.0, 6.573], [9.204, 9.454, 3.89], [9.963, 3.423, 4.732], [2.856, 6.126, 4.139], [5.082, 8.912, 7.653], [1.616, 9.657, 8.27], [1.881, 5.743, 0.726], [0.813, 9.937, 3.316], [10.023, 2.969, 7.194], [4.251, 0.285, 8.816], [8.938, 3.294, 10.016], [5.829, 4.816, 0.464], [0.233, 7.684, 5.428], [0.448, 7.154, 8.193], [6.065, 3.422, 8.937], [1.332, 4.808, 8.917], [5.774, 1.164, 6.772], [1.887, 7.621, 2.454], [8.425, 0.269, 1.81], [3.435, 2.788, 7.732], [3.832, 9.626, 3.173], [7.059, 10.62, 9.462], [7.62, 7.863, 0.697], [6.535, 10.817, 4.135], [1.037, 1.172, 6.926], [2.561, 4.071, 2.485], [3.652, 0.296, 5.305]], "W": [[7.049, 4.005, 10.306], [1.813, 5.699, 2.702], [0.329, 2.457, 5.834], [0.896, 8.316, 6.971], [1.339, 6.569, 10.104]]}}, "structure_relaxed_by_dft": {"cubic_cell_side_angstrom": 10.866, "positions_angstrom": {"Ga": [[0.553, 8.84, 1.726], [4.089, 1.767, 6.27], [8.946, 9.745, 5.665], [4.444, 9.101, 1.177], [3.455, 1.856, 9.344], [1.714, 0.281, 0.46], [0.657, 0.326, 8.453], [5.615, 3.594, 3.861], [6.827, 6.641, 4.844], [4.483, 7.351, 6.729], [8.882, 4.36, 5.925], [6.832, 8.921, 10.24], [9.1, 6.676, 0.605], [3.63, 7.699, 3.538], [3.432, 2.805, 1.498], [2.48, 4.448, 7.5], [5.886, 10.652, 7.951], [8.694, 10.156, 8.466], [5.01, 9.95, 4.653]], "In": [[7.47, 1.486, 5.51], [3.52, 9.184, 9.164], [7.653, 9.308, 2.434], [2.425, 0.275, 3.608], [9.216, 1.449, 0.196], [6.48, 1.223, 2.117], [9.027, 3.902, 2.846], [5.574, 4.268, 7.068], [10.096, 4.381, 8.789], [8.024, 6.928, 7.715], [6.297, 6.274, 1.833], [9.564, 7.264, 4.016], [10.158, 0.537, 3.111]], "O": [[3.891, 5.577, 7.211], [3.8, 3.005, 10.647], [5.1, 8.428, 10.353], [1.685, 1.235, 9.733], [5.766, 5.397, 3.743], [4.547, 7.388, 1.961], [2.468, 1.265, 1.797], [7.259, 7.512, 3.278], [8.44, 5.513, 4.471], [8.312, 8.418, 9.061], [8.208, 7.9, 5.815], [1.491, 3.801, 6.048], [10.291, 5.953, 10.264], [9.921, 7.715, 1.949], [4.935, 8.038, 4.968], [2.915, 9.74, 0.319], [8.235, 5.19, 1.384], [7.669, 5.524, 9.446], [4.829, 2.421, 2.643], [7.152, 2.415, 0.504], [0.044, 10.557, 0.903], [9.457, 0.839, 5.184], [7.327, 3.47, 6.265], [10.049, 2.354, 1.916], [7.285, 2.689, 3.591], [6.252, 6.29, 6.641], [0.08, 5.436, 3.158], [4.632, 3.301, 5.391], [7.728, 10.493, 6.902], [9.434, 5.536, 7.202], [5.978, 10.147, 1.374], [0.821, 8.075, 10.787], [0.976, 1.683, 4.235], [9.856, 0.47, 9.24], [2.864, 7.105, 9.327], [10.278, 9.589, 7.057], [2.653, 8.0, 6.534], [9.208, 9.419, 3.874], [9.923, 3.402, 4.702], [2.816, 6.113, 4.163], [5.082, 8.908, 7.626], [1.622, 9.625, 8.253], [1.866, 5.729, 0.749], [0.834, 9.918, 3.28], [9.984, 2.922, 7.172], [4.26, 0.296, 8.83], [8.906, 3.269, 9.99], [5.774, 4.794, 0.479], [0.228, 7.634, 5.419], [0.478, 7.121, 8.175], [6.049, 3.406, 8.93], [1.337, 4.776, 8.912], [5.76, 1.179, 6.745], [1.861, 7.597, 2.463], [8.404, 0.272, 1.804], [3.433, 2.799, 7.715], [3.846, 9.591, 3.165], [7.064, 10.62, 9.453], [7.577, 7.829, 0.694], [6.539, 10.792, 4.126], [1.077, 1.158, 6.877], [2.516, 4.044, 2.513], [3.642, 0.263, 5.306]], "W": [[7.024, 4.002, 10.305], [1.779, 5.681, 2.712], [0.32, 2.435, 5.798], [0.91, 8.293, 6.945], [1.343, 6.535, 10.066]]}}, "run_times": ["melt and quench on the learned potential PET-MAD-S 1.6 (with VASP's single points, to correct its pressure), 6 runs (96 to 100 atoms): 2,846 to 4,047 s each on 16 vCPUs (AMD EPYC, Intel Xeon).", "r²SCAN+rVV10 relaxation in VASP, 6 runs (96 to 100 atoms): 2,800 to 11,835 s each on 16 vCPUs (AMD EPYC, Intel Xeon).", "r²SCAN response to a field in VASP, 4 runs (96 to 100 atoms): 2,089 to 4,163 s each on 16 vCPUs (AMD EPYC, Intel Xeon).", "r²SCAN+rVV10 force constants in VASP, 4 runs (96 to 100 atoms): 1,088 to 1,925 s each on 16 vCPUs (AMD EPYC, Intel Xeon).", "r²SCAN+rVV10 elastic constants in VASP, 6 runs (96 to 100 atoms): 2,641 to 4,323 s each on 16 vCPUs (AMD EPYC, Intel Xeon).", "HSE06 levels in VASP, 4 runs (96 to 100 atoms): 291 to 392 s each on 16 vCPUs (AMD EPYC, Intel Xeon).", "r²SCAN optical spectrum in VASP, 4 runs (96 to 100 atoms): 1,449 to 3,203 s each on 16 vCPUs (AMD EPYC, Intel Xeon)."]}